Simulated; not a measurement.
{"formula": "Mg4RhIrGe2", "space_group": "P-6m2", "property": "orbital make-up of the electronic states", "method": {"name": "r²SCAN, with Löwdin's projections of the states", "program": "our DFT code", "known_error": "In our tests on 61 crystals, our DFT code and VASP agreed within 0.05 eV on a centre and 1 point on a share nine times in ten, but another choice of orbitals often changes a share by 10 to 60% of itself, and typically moves a centre by 0.1 eV, or by 0.3 for an early metal's d and 0.7 for a metal's p."}, "notes": ["Our DFT code projects the states on free atoms' orbitals, made orthogonal by Löwdin's method, and our own script averages over energy, so counts and shares are approximate.", "A shell's centre is the mean energy of the middle 80% of its filled states, over all its element's atoms, and its marks are the means around their 10% and 90% points. Its count includes its share of the bonds, so a formally empty shell has one too.", "Energies are from the Fermi level, and states are counted down to −12 eV, or −17 for Ge 4s and Ge 4p. A shell may have gaps between its marks, so its centre is a mean and needn't be a level. Weight in a distant band can pull a mark far out, and the centre too.", "Densities of states are of both spins, and are converged to about 5%, except beside narrow peaks and in dips. Those at the Fermi level are averaged over about 0.1 eV, so beside a steep edge they take in its tail.", "The rest of the states lies in shells that aren't named, such as most elements' outer s, or in no orbital, as between the atoms. Most metals' empty p shells aren't projected on, so their neighbours' counts and shares take in part of that weight.", "These states are calculated without spin–orbit coupling, which would split Ir 5d."], "values": {"filled_shells": {"Rh 4d": {"electrons_per_atom": 8.7, "centre_eV": -2.61, "lower_mark_eV": -4.4, "upper_mark_eV": -1.1}, "Ir 5d": {"electrons_per_atom": 8.4, "centre_eV": -2.85, "lower_mark_eV": -4.8, "upper_mark_eV": -1.2}, "Ge 4s": {"electrons_per_atom": 1.6, "centre_eV": -9.16, "lower_mark_eV": -10.4, "upper_mark_eV": -4.0}, "Ge 4p": {"electrons_per_atom": 3.5, "centre_eV": -3.43, "lower_mark_eV": -5.7, "upper_mark_eV": -0.6}}, "states_at_the_fermi_level_per_eV_per_atom": 0.25, "mean_states_per_eV_per_atom_in_ranges_from_the_fermi_level": {"−1.5 to 0 eV": 0.51, "−0.3 to 0 eV": 0.4, "0 to 0.3 eV": 0.18, "0 to 1.5 eV": 0.19}, "shares_at_the_fermi_level_percent": {"Ge 4p": 35, "Rh 4d": 17, "Ir 5d": 15, "Ge 4s": 3, "the rest": 29}, "states_at_the_fermi_level_per_eV_per_atom_of_its_element": {"Rh 4d": 0.33, "Ir 5d": 0.3, "Ge 4s": 0.034, "Ge 4p": 0.35}}, "structure": {"cell": {"a": 4.271, "c": 8.757}, "sites": [["Mg", "2g", 0, 0, 0.3335], ["Mg", "2h", "1/3", "2/3", 0.1679], ["Rh", "1a", 0, 0, 0], ["Ir", "1d", "1/3", "2/3", 0.5], ["Ge", "1e", "2/3", "1/3", 0], ["Ge", "1f", "2/3", "1/3", 0.5]], "relaxed_in": "r²SCAN", "starting_structure": "a calculated one from the Open Quantum Materials Database"}, "ground_state": {"method": "r²SCAN", "program": "our DFT code", "energy_above_hull_meV_per_atom": 1, "magnetic_order": "none"}, "notes_on_the_results": {"notes": ["Within 1.5 eV of the Fermi level the density of states, per eV and atom and averaged over about 0.1 eV, is highest (0.63) at −1.30 eV. Within 1.5 eV of the Fermi level it is lowest (0.15) at +0.45 eV."]}, "run_times": {"this_property": ["Our DFT code, r²SCAN single point with density of states (8 atoms, 400 k-points, 2,592-point k-mesh for the density of states): 57 s on 4 vCPUs (AMD EPYC)."]}}